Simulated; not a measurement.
{"formula": "Cu2SbTe2", "space_group": "P6_3/mmc", "property": "electric field gradients and quadrupole couplings", "method": {"name": "r²SCAN+rVV10", "program": "dft", "known_error": "In our tests on 74 crystals, 83 quadrupole couplings of various elements lay typically 10% from the measured ones, and within 25% four times in five, though small ones can be far off."}, "notes": ["The gradients are for atoms at rest. Vzz is the tensor's principal value of largest size. A coupling is the size of eQVzz/h, for the isotope's tabulated quadrupole moment Q (Stone, IAEA, INDC(NDS)-0833, 2021).", "Spin–orbit coupling is left out, which can move the gradients at and beside Sb and Te. In our tests it moved some heavy elements' by next to nothing, and Bi's in Bi₂Se₃ by over half."], "caution": "Some of these results are doubtful; see the notes after them.", "structure": {"cell": {"a": 4.099, "c": 15.524}, "sites": [["Cu", "4e", 0, 0, 0.1631], ["Sb", "2c", "1/3", "2/3", 0.25], ["Te", "4f", "1/3", "2/3", 0.5891]], "relaxed_in": "r²SCAN+rVV10", "starting_structure": "a calculated one from the Alexandria database"}, "values": {"sites": {"Cu": {"Vzz_1e21_V_per_m2": 0.27, "asymmetry": 0.0, "Vzz_axis": "along c (towards a neighbouring Cu)", "isotope": "63Cu", "quadrupole_coupling_size_MHz": 1.46, "highest_NQR_line_MHz": 0.731}, "Sb": {"Vzz_1e21_V_per_m2": 19.1, "asymmetry": 0.0, "isotope": "121Sb", "quadrupole_coupling_size_MHz": 251, "highest_NQR_line_MHz": 75.2}, "Te": {"Vzz_1e21_V_per_m2": 9.78, "asymmetry": 0.0}}}, "ground_state": {"method": "r²SCAN+rVV10", "program": "dft", "energy_above_hull_meV_per_atom": 34, "magnetic_order": "none"}, "notes_on_the_results": {"notes": ["At Cu, a coarser mesh of k-points changes the gradient by 17%.", "By Löwdin's projections, Cu's d orbitals hold 9.70 electrons, and dxy + dx²−y² − (dxz + dyz)/2 − dz² is −0.04, with z along the axis of Vzz. These counts move charge from anions to cations, so they compare only between sites with like neighbours, and to about 0.03 electron. A positive imbalance makes Vzz more positive, but uneven p orbitals, which aren't counted, often outweigh it.", "At Sb and Te, a coarser mesh of k-points may change the gradient by up to a quarter, or by 0.04 × 10²¹ V/m² where it is small."]}, "run_times": {"this_property": ["r²SCAN+rVV10 single point with electric field gradients, 2 runs (10 atoms): 14 s (1,024 k-points) and 18 s (2,400 k-points) on 16 vCPUs (AMD EPYC).", "r²SCAN+rVV10 single point (10 atoms, 576 k-points): 47 s on 4 vCPUs (AMD EPYC).", "Together these used 12 vCPU-minutes."]}}